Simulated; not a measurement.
{"formula": "MnPt2", "space_group": "Cmcm", "property": "Bader charges", "method": {"name": "r²SCAN, with Bader's analysis of the density", "program": "our DFT code", "known_error": "In our tests on over 100 crystals, our DFT code's and VASP's mean charges of an element differed by 0.01 e in the median, and by about 0.3 e at most, in perchlorates, where our DFT code's match a calculation with all the electrons."}, "notes": ["Sites are numbered by element in the order of the structure's list, and are given only where an element's atoms differ by 0.05 e or more.", "A Bader charge is not an oxidation state: in a salt it's usually smaller, and in an alloy it also counts how the atoms share the space.", "Our own script averages the atoms' charges, and gives any maximum of the density on a bond between two like atoms of a non-metal or metalloid to those atoms.", "Electrons between the atoms, as in an electride, count as an atom's unless the density has a maximum there.", "The values leave out spin–orbit coupling.", "The remaining notes are on the crystal's structure and ground state.", "r²SCAN can give a metal moments that are too large, or that the real one lacks, and can choose the wrong order.", "r²SCAN's large moments on Mn made several metals' volumes over 5% too large in our tests."], "caution": "The crystal's structure or ground state is in some doubt; see the notes after the results.", "structure": {"cell": {"a": 3.832, "b": 11.813, "c": 3.968}, "sites": [["Mn", "4c", 0, 0.0866, 0.25], ["Pt", "4c", 0, 0.4206, 0.25], ["Pt", "4c", 0, 0.7446, 0.25]], "relaxed_in": "r²SCAN", "starting_structure": "a calculated one from the Alexandria database"}, "values": {"mean_charges_e": {"Mn": 1.05, "Pt": -0.52}, "charges_of_unlike_sites_e": {"Pt1": -0.61, "Pt2": -0.43}, "mean_basin_volumes_Å3": {"Mn": 10.0, "Pt": 17.4}}, "ground_state": {"method": "r²SCAN", "program": "our DFT code", "energy_above_hull_meV_per_atom": 34, "magnetic_order": "antiferromagnetic"}, "notes_on_the_results": {"notes": ["The remaining notes are on the crystal's structure and ground state.", "Another structure of this formula, one built by analogy with a form of MnPd₂, in space group Pnma, lies 21 meV per atom below the crystal."]}, "run_times": {"this_property": ["Our DFT code, r²SCAN single point with Bader charges (6 atoms, 972 k-points, spin-polarised): 2.4 min on 4 vCPUs (AMD EPYC)."]}}